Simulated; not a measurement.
{"formula": "Ag7SeS2F2", "space_group": "Imm2", "property": "optical response and colour of a metal", "method": {"name": "r²SCAN", "program": "dft", "known_error": "In our tests on 21 metals, its reflectance near 633 nm missed the measured one by 4 percentage points in the median, but by 19 to 28 in copper, TiN and AuAl₂, and in an earlier test by 38 in VN."}, "notes": ["The spectrum is that of independent particles, without local fields or spin–orbit coupling. The free electrons' damping isn't calculated, but taken as 0.1 eV. The transitions between bands are smeared by 0.1 eV, and their lifetimes, which would smooth peaks and dips, are left out.", "A reflectance is a flat surface's at normal incidence, and the colour is that of its mirror reflection in daylight. They and ε are means over polarisations. The film is free-standing and has that mean ε, and the sunlight is AM1.5G. The sphere is far smaller than the wavelength, and a value for a range is a mean over photon energy.", "r²SCAN puts the filled d bands of Ag too high, so any transitions from them begin too low, in a true metal by some tenths of an eV.", "The lowest plasmon is taken as the first energy at which ε₁ rises through zero with an ε₂ under 2, or under 5 if that zero is sharp. The strongest peak of energy loss can lie far higher."], "caution": "The crystal's structure or ground state is in some doubt; see the notes after the results.", "structure": {"cell": {"a": 3.842, "b": 26.617, "c": 4.705}, "sites": [["Ag", "2a", 0, 0, 0], ["Ag", "4d", 0, 0.1446, 0.4338], ["Ag", "4d", 0, 0.21, 0.9248], ["Ag", "4d", 0, 0.4288, 0.2341], ["Se", "2b", 0, 0.5, 0.8809], ["S", "4d", 0, 0.118, 0.9374], ["F", "4d", 0, 0.2397, 0.4217]], "relaxed_in": "r²SCAN", "starting_structure": "a calculated one from the Alexandria database"}, "values": {"unscreened_plasma_energy_of_free_electrons_eV": 1.67, "least_unscreened_plasma_energy_over_polarisations_eV": 0.79, "polarisation_of_plasmon_and_onset": "along a", "lowest_plasmon_eV": 1.44, "interband_onset_eV": null, "width_of_clear_window_above_plasmon_eV": 0.0, "reflectance_percent": {"450 nm": 26, "550 nm": 23, "633 nm": 20, "650 nm": 19}, "permittivity_at_633_nm": {"ε1": 6.6, "ε2": 2.1}, "interband_ε2": {"0.5 eV": 13, "0.75 eV": 8.5, "1 eV": 3.6, "1.25 eV": 1.8, "1.5 eV": 2.1, "2 eV": 2.1, "3 eV": 5.8, "5 eV": 5.3}, "colour_CIELAB": {"L*": 54, "a*": -2, "b*": -6, "C*": 7}, "sunlight_absorbed_by_an_opaque_piece_percent": 74, "daylight_through_a_10_nm_film_percent": 67, "width_of_hyperbolic_range_eV": 0.11, "absorption_of_a_small_sphere_in_water_um2_per_um3": {"400 to 700 nm": 7.4, "700 to 1350 nm": 8.9}, "mean_interband_ε2_from_800_to_2500_nm": 5.3}, "ground_state": {"method": "r²SCAN", "program": "dft", "energy_above_hull_meV_per_atom": 77, "magnetic_order": "none"}, "notes_on_the_results": {"notes": ["The free electrons' plasma energy is 1.67 eV (2.6 along a, 0.9 along b and 0.8 along c). The plasmon is given for light polarised along a, where the crystal conducts best. With the transitions between bands, the lowest plasmon lies at 1.44 eV, where that polarisation's ε₁ rises through zero and ε₂, with the free electrons' part, is 1.9. By axis, the lowest plasmons are: 1.44 eV along a, none under 8 eV (a zero at 0.13 eV is too damped) along b and none under 8 eV (a zero at 0.19 eV is too damped) along c.", "Up to 8 eV, the mean ε₂ of the transitions between bands has local peaks of 13 at 0.5 eV and 6.7 at 3.8 eV. For light polarised along a, the ε₂ of the transitions between bands is already over 1 at 0.3 eV, the lowest energy that is looked at, so no onset is given. It is over 1 at the plasmon, so no clear window, in which it would stay under 1, opens there.", "At 633 nm, by axis, ε is 3.3 + 1.4i along a, 6.3 + 1.7i along b and 10 + 3.3i along c. Depending on the polarisation, it reflects 11% along a, 20% along b and 29% along c, a contrast of 18 points.", "Between 0.5 and 5 eV, a small sphere of it in water absorbs with its most prominent peak at 1.24 eV, where its cross-section for each volume is 14 μm² per μm³ and ε is −2.3 + 3.1i for the polarisation that absorbs most. By 5 eV that cross-section has risen further, to 40. The sphere's plasmon needs ε₁ near −3.5 and a small ε₂.", "From 0.3 eV, the lowest energy that is looked at, to 0.41 eV the crystal is hyperbolic: ε₁ is negative for one polarisation and positive for another, and in both larger in size than ε₂. The loss matters least at 0.30 eV, where ε is −51 + 26i along a, 16 + 27i along b and 8.1 + 2.9i along c. Its upper end is set by the negative ε₁, and just beyond it ε is −17 + 18i along a.", "The remaining notes are on the crystal's structure and ground state.", "The crystal's relaxation moved far from the starting structure."]}, "run_times": {"this_property": ["r²SCAN single point with independent-particle optics (12 atoms, 288 k-points, 158 bands, k·p interpolation between the k-points): 7.8 min on 4 vCPUs (Intel Xeon)."]}}